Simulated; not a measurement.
{"material": "amorphous As₁₉Ge₁₁Se₇₀", "family": "infrared chalcogenide glasses", "design": {"base": "Se", "second": "As", "second_percent": 19, "third": "Ge", "third_percent": 11, "fourth": null, "fourth_percent": 0}, "nominal_atomic_percent": {"As": 19.0, "Ge": 11.0, "Se": 70.0}, "method": "One cell of this glass, which learned potentials quenched from the melt and DFT then relaxed. One cell's values scatter about the glass's. The melts were cooled under a load, which was chosen to bring six trial glasses near their measured densities. So fast a quench leaves more disorder than a real glass has, and the composition may really crystallise or unmix. VASP then calculated the cells in r²SCAN+rVV10 at one k-point, without spin. A cell counts as relaxed if no force is over 0.15 eV/Å. A learned potential proposes how the ions follow a strain or a field, and directions in which it slides are pinned. That can leave one cell's modulus a fifth too high. The moduli are Voigt's averages, an upper bound. Neighbours are counted within 0.4 Å of the sum of their covalent radii but not across four-membered rings, and their means are over the atoms. The mean bond length averages each kind of bond's median. The formation energy is from the elements' crystals and molecules, whose runs had their own cutoff and k-meshes, with no correction. The electrons' responses are plain r²SCAN's. The spectrum is of independent electrons on a finer mesh, with the empty bands raised by HSE06's shift. Tauc's line is fitted where α is 100,000 to 400,000 per cm. The index is at 1550 nm, from that spectrum alone. The index leaves out the defects' absorption, below the Tauc gap or under 0.25 eV in r²SCAN. A nearly gapless cell's index can be a fifth from the others'.", "check_against_measurements": {"summary": "Against measurements on chalcogenide films and glasses, this method's mean error, and its root-mean-square error in a change, were: density 3% low and 4% (32 cases, and 1 with no value); Young's modulus 14% low and 20% (32 cases); index 7% high and 11% (18 cases); dielectric constant κ 4% high and 24% (8 cases, and 2 with no value); Tauc gap 22% low and 29% (27 cases). Over amorphous materials of all sorts, they were 1% high and 2% for 50 bond lengths, and 1% high and 13% for 53 coordination numbers. Between like materials the Tauc gap did no better than predicting no change. There were too few cases to judge dielectric constant κ. No formation energy or thermal conductivity was compared.", "properties": {"density": {"bar": "met", "least_change_taken_as_resolved": "10%"}, "Young's modulus": {"bar": "missed, with an error in a change of 20%, against a bar of 13% and 44% for predicting no change", "least_change_taken_as_resolved": "22%"}, "refractive index": {"bar": "missed, with an error in a change of 11%, against a bar of 3.5% and 22% for predicting no change", "least_change_taken_as_resolved": "13%"}, "mean bond length": {"bar": "missed, with an error in a change of 2.7% among films, against a bar of 2% and 22% for predicting no change", "least_change_taken_as_resolved": "4%"}, "mean coordination number": {"bar": "missed, with an error in a change of 13% (15% among films), against a bar of 10% and 69% for predicting no change", "least_change_taken_as_resolved": "17%"}}, "failed": {"Tauc gap, between like materials": "an error in a change of 29%, against a bar of 9% and 24% for predicting no change"}}, "atoms_in_the_cell": {"As": 18, "Ge": 11, "Se": 68}, "density_g_per_cm3": 4.175, "youngs_modulus_gpa": 12.89, "mean_coordination": 2.412, "mean_bond_length_angstrom": 2.399, "formation_energy_ev_per_atom": -0.073, "bulk_modulus_gpa": 12.401, "shear_modulus_gpa": 4.858, "failures": [], "structure_from_the_learned_potential": {"cubic_cell_side_angstrom": 14.335, "positions_angstrom": {"As": [[8.57, 12.75, 0.988], [6.641, 4.358, 12.564], [3.251, 3.924, 9.163], [5.68, 0.212, 1.868], [14.097, 4.416, 13.494], [9.397, 11.529, 4.097], [4.79, 4.099, 0.671], [9.766, 0.121, 8.773], [1.207, 6.48, 7.521], [1.871, 2.236, 1.256], [3.366, 7.95, 0.555], [6.752, 13.002, 8.945], [6.473, 5.543, 4.029], [1.377, 10.566, 6.41], [9.543, 13.683, 12.095], [13.033, 3.293, 3.318], [11.839, 10.98, 1.652], [4.248, 8.425, 3.875]], "Ge": [[2.434, 13.561, 2.351], [10.024, 4.859, 12.539], [1.166, 6.421, 11.1], [6.561, 2.487, 8.342], [14.081, 0.729, 10.134], [9.926, 8.0, 7.887], [3.918, 8.736, 11.867], [11.939, 7.331, 10.854], [4.181, 10.692, 8.664], [8.168, 5.529, 7.248], [12.013, 5.786, 1.412]], "Se": [[2.201, 9.421, 13.346], [5.125, 10.519, 10.859], [1.197, 1.037, 3.268], [9.956, 12.448, 10.088], [0.048, 5.687, 1.18], [9.433, 10.301, 7.442], [1.853, 10.467, 8.759], [2.856, 0.264, 0.248], [7.536, 0.235, 3.427], [1.849, 1.251, 11.206], [8.593, 3.098, 11.899], [1.239, 12.91, 5.81], [10.001, 8.487, 11.647], [5.33, 7.718, 13.471], [2.898, 4.869, 6.971], [13.847, 12.693, 10.034], [6.388, 13.097, 0.067], [3.957, 9.855, 1.964], [4.822, 2.825, 2.721], [11.78, 1.507, 4.357], [12.172, 1.657, 11.28], [13.331, 10.595, 6.844], [4.644, 10.292, 5.34], [2.017, 4.9, 12.714], [8.127, 10.075, 5.514], [11.461, 10.223, 3.938], [5.216, 9.049, 7.287], [10.928, 0.814, 2.262], [5.173, 2.536, 13.167], [12.199, 2.046, 7.4], [11.292, 7.885, 0.582], [14.21, 2.152, 14.267], [2.756, 13.414, 11.145], [8.816, 1.82, 2.19], [8.208, 10.691, 2.183], [6.461, 7.796, 3.188], [7.125, 4.787, 0.609], [11.757, 14.316, 12.875], [6.664, 0.805, 10.073], [8.329, 6.846, 9.223], [13.258, 9.159, 1.03], [4.999, 1.839, 6.689], [13.476, 12.725, 1.776], [10.924, 4.012, 0.217], [9.895, 6.571, 6.002], [0.325, 3.805, 5.057], [3.413, 1.616, 8.454], [0.097, 1.821, 8.059], [6.002, 5.796, 6.366], [0.129, 5.245, 9.326], [12.151, 8.241, 8.703], [4.17, 4.972, 3.588], [8.646, 3.183, 7.424], [9.436, 11.642, 13.338], [11.505, 5.022, 10.72], [14.055, 6.022, 5.707], [0.835, 12.349, 11.945], [13.405, 11.985, 4.916], [3.186, 7.283, 10.149], [8.875, 6.923, 13.045], [4.481, 13.172, 3.463], [11.486, 5.121, 3.606], [5.632, 4.349, 9.508], [13.921, 7.979, 12.015], [4.659, 12.835, 7.74], [1.235, 11.528, 2.014], [11.64, 14.091, 7.328], [8.174, 13.652, 7.136]]}}, "structure_relaxed_by_dft": {"cubic_cell_side_angstrom": 14.407, "positions_angstrom": {"As": [[8.61, 12.825, 1.061], [6.663, 4.425, 12.612], [3.264, 3.912, 9.215], [5.726, 0.24, 1.927], [14.136, 4.412, 13.551], [9.479, 11.56, 4.215], [4.796, 4.119, 0.711], [9.82, 0.098, 8.867], [1.175, 6.412, 7.547], [1.874, 2.258, 1.267], [3.346, 8.075, 0.552], [6.771, 13.077, 9.003], [6.504, 5.588, 4.061], [1.386, 10.661, 6.396], [9.646, 13.722, 12.224], [13.05, 3.338, 3.316], [11.939, 11.026, 1.75], [4.338, 8.524, 3.873]], "Ge": [[2.47, 13.621, 2.385], [10.047, 4.903, 12.536], [1.14, 6.427, 11.136], [6.584, 2.478, 8.368], [14.134, 0.75, 10.23], [10.015, 7.976, 7.907], [3.92, 8.785, 11.863], [12.032, 7.333, 10.877], [4.223, 10.721, 8.643], [8.188, 5.537, 7.272], [12.016, 5.86, 1.372]], "Se": [[2.252, 9.547, 13.377], [5.217, 10.475, 10.809], [1.192, 1.007, 3.267], [9.968, 12.486, 10.193], [14.383, 5.701, 1.167], [9.556, 10.288, 7.547], [1.884, 10.595, 8.749], [2.907, 0.273, 0.287], [7.599, 0.287, 3.483], [1.853, 1.24, 11.31], [8.602, 3.13, 11.924], [1.22, 13.041, 5.853], [10.086, 8.512, 11.611], [5.278, 7.742, 13.5], [2.914, 4.839, 7.005], [13.946, 12.8, 10.021], [6.436, 13.212, 0.122], [4.021, 9.941, 1.948], [4.807, 2.873, 2.808], [11.803, 1.539, 4.361], [12.253, 1.655, 11.477], [13.428, 10.633, 6.904], [4.772, 10.424, 5.295], [1.979, 4.904, 12.76], [8.14, 10.199, 5.681], [11.518, 10.222, 4.035], [5.225, 9.093, 7.219], [10.957, 0.9, 2.244], [5.111, 2.653, 13.163], [12.217, 2.015, 7.484], [11.374, 7.984, 0.502], [14.291, 2.153, 14.35], [2.783, 13.467, 11.177], [8.841, 1.9, 2.245], [8.22, 10.794, 2.307], [6.54, 7.828, 3.194], [7.124, 4.789, 0.604], [11.901, 14.272, 12.96], [6.687, 0.824, 10.122], [8.412, 6.832, 9.259], [13.342, 9.221, 1.077], [4.998, 1.82, 6.736], [13.592, 12.767, 1.878], [10.906, 4.096, 0.189], [9.907, 6.577, 5.996], [0.343, 3.777, 5.023], [3.425, 1.604, 8.509], [0.043, 1.794, 8.102], [6.029, 5.858, 6.388], [0.148, 5.165, 9.394], [12.257, 8.23, 8.721], [4.193, 5.027, 3.606], [8.651, 3.195, 7.42], [9.468, 11.689, 13.48], [11.593, 5.019, 10.773], [14.131, 5.973, 5.692], [0.881, 12.361, 11.918], [13.504, 12.04, 4.955], [3.136, 7.324, 10.164], [8.978, 7.001, 13.074], [4.516, 13.259, 3.52], [11.534, 5.222, 3.6], [5.645, 4.334, 9.551], [13.991, 7.986, 12.069], [4.719, 12.878, 7.744], [1.286, 11.572, 2.056], [11.592, 14.161, 7.282], [8.205, 13.742, 7.217]]}}, "run_times": ["melt and quench on a learned NEP in LAMMPS, and an anneal on PET-MAD-S 1.6, 6 runs (97 to 103 atoms): 721 to 846 s each on 4 vCPUs (Intel Xeon).", "r²SCAN+rVV10 relaxation in VASP, 6 runs (97 to 103 atoms): 329 to 1,596 s each on 16 vCPUs (AMD EPYC, Intel Xeon).", "r²SCAN response to a field in VASP, 4 runs (97 to 103 atoms): 1,169 to 3,361 s each on 16 vCPUs (AMD EPYC, Intel Xeon).", "r²SCAN+rVV10 force constants in VASP, 4 runs (97 to 103 atoms): 451 to 747 s each on 16 vCPUs (AMD EPYC, Intel Xeon).", "r²SCAN+rVV10 elastic constants in VASP, 6 runs (97 to 103 atoms): 667 to 1,955 s each on 16 vCPUs (AMD EPYC, Intel Xeon).", "HSE06 levels in VASP, 4 runs (97 to 103 atoms): 181 to 283 s each on 16 vCPUs (AMD EPYC, Intel Xeon).", "r²SCAN optical spectrum in VASP, 4 runs (97 to 103 atoms): 365 to 752 s each on 16 vCPUs (AMD EPYC, Intel Xeon)."]}